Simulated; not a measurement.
{"formula": "C7H16AgN3O4", "space_group": "P-1", "property": "refractive index and optical absorption", "method": {"name": "r²SCAN+rVV10 by independent particles, moved to HSE06's gap, without excitons, local fields, phonons or spin–orbit coupling", "program": "dft", "known_error": "In our tests on three crystals of molecules or rare-gas atoms the refractive index was 6 to 9% too high, partly because their relaxed cells are denser than the measured ones."}, "notes": ["Local fields, which are strong in a molecule or a molecular ion, would lower the index most along its bonds, and can halve the birefringence, though they hardly changed a carbonate's.", "The nitrate ion also absorbs light near 4.1 eV, by an excitation within the ion, which a band gap leaves out (in water at 303 nm: Holliman et al., 2017, Sci. Rep. 7, 11105).", "The onsets rest on HSE06's gap, which is too narrow in such crystals, and leave out excitons, which lower a real edge and so take back much of that error, or reverse it. In our two tests, that gap lay 0.3 and 0.4 eV above the measured edge of absorption.", "Coordinates of k are in the reciprocal axes of the conventional cell.", "The remaining notes are on the crystal's structure and ground state.", "r²SCAN+rVV10 puts Cu's and Ag's filled d levels too high, so such a compound's gap is typically 0.6 to 1.1 eV too narrow, and can close."], "values": {"refractive_index_at_long_wavelengths": 1.68, "electronic_permittivity": 2.82, "refractive_index_at_589_nm": 1.7, "refractive_index_at_589_nm_by_polarisation": {"at 24° from b": 1.64, "at 40° from a": 1.72, "at 48° from c": 1.74}, "birefringence_at_long_wavelengths": 0.096, "birefringence_at_589_nm": 0.103, "abbe_number": 49, "onset_of_direct_absorption_at_1_per_μm_eV": 5.25, "onset_above_band_gap_eV": 0.01, "onset_of_direct_absorption_at_10_per_μm_eV": 6.51, "direct_absorption_at_589_nm_per_μm": 0, "efficiency_of_an_ideal_solar_cell_0.5_μm_thick_by_direct_absorption_percent": 0.0}, "structure": {"cell": {"a": 7.242, "b": 8.474, "c": 8.77, "alpha": 110.83, "beta": 99.31, "gamma": 92.28}, "sites": [["Ag", "2i", 0.2491, 0.457, 0.2173], ["C", "2i", 0.0127, 0.2518, 0.8138], ["C", "2i", 0.0401, 0.7609, 0.3658], ["C", "2i", 0.1018, 0.3466, 0.5917], ["C", "2i", 0.2136, 0.211, 0.852], ["C", "2i", 0.3053, 0.3167, 0.6408], ["C", "2i", 0.3339, 0.1217, 0.3746], ["C", "2i", 0.3494, 0.3328, 0.821], ["O", "2i", 0.0797, 0.8293, 0.8322], ["O", "2i", 0.3297, 0.7225, 0.7473], ["O", "2i", 0.3388, 0.8623, 0.0096], ["O", "2i", 0.351, 0.1519, 0.5464], ["N", "2i", 0.2284, 0.7023, 0.3961], ["N", "2i", 0.2488, 0.8049, 0.8633], ["N", "2i", 0.2614, 0.2208, 0.0258], ["H", "2i", 0.0036, 0.3835, 0.8956], ["H", "2i", 0.047, 0.894, 0.4482], ["H", "2i", 0.0863, 0.8292, 0.1571], ["H", "2i", 0.0675, 0.3262, 0.4595], ["H", "2i", 0.0897, 0.481, 0.6602], ["H", "2i", 0.1721, 0.1333, 0.0406], ["H", "2i", 0.1868, 0.0958, 0.3112], ["H", "2i", 0.2264, 0.0812, 0.7698], ["H", "2i", 0.2544, 0.7038, 0.5153], ["H", "2i", 0.331, 0.7866, 0.3927], ["H", "2i", 0.3362, 0.4636, 0.9006], ["H", "2i", 0.3945, 0.1861, 0.0445], ["H", "2i", 0.4097, 0.013, 0.3211], ["H", "2i", 0.3968, 0.4123, 0.6213], ["H", "2i", 0.3986, 0.2313, 0.356], ["H", "2i", 0.4943, 0.3065, 0.8526]], "relaxed_in": "r²SCAN+rVV10", "starting_structure": "a measured one from the Crystallography Open Database"}, "ground_state": {"method": "r²SCAN+rVV10", "program": "dft", "energy_above_hull_meV_per_atom": 281, "magnetic_order": "none"}, "notes_on_the_results": {"notes": ["Every transition is moved up by 1.28 eV, which makes the least direct gap 5.24 eV, as in HSE06. That is also its band gap.", "The transition across r²SCAN+rVV10's least direct gap, at a point near k = (0.14, 0.01, 0.2), is weak: its Kane energy 2|p|²/m is 0.02 eV, as a mean over polarisations. The first transition at that point whose mean Kane energy is 1 eV or more lies 1.56 eV higher.", "Some polarisation reaches 1 per μm at 5.24 eV, and each has done so by 5.74 eV. But they don't all reach it at once until 6.54 eV.", "Up to 12 eV, the mean ε₂, smoothed by 0.1 eV, has peaks of 0.32 at 5.6 eV, 3.4 at 6.9 eV, 2.4 at 8.1 eV and 1.6 at 9.8 eV.", "The remaining notes are on the crystal's structure and ground state.", "Its volume ends 6% smaller than in the measured structure from which it began. The calculation leaves out thermal and zero-point expansion."]}, "run_times": {"this_property": ["HSE06 single point with band energies (62 atoms, 12 k-points, bands at 8 k-points): 32 s on 16 vCPUs (AMD EPYC).", "r²SCAN+rVV10 single point with independent-particle optics (62 atoms, 36 k-points, 234 bands, k·p interpolation between the k-points): 46 s on 16 vCPUs (AMD EPYC).", "r²SCAN+rVV10 single point with independent-particle optics (62 atoms, 36 k-points, 1 k-point for the optics, 88 empty bands): 23 s on 16 vCPUs (AMD EPYC).", "Together these used 27 vCPU-minutes."]}}